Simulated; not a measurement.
{"fragment": "RuO4", "formula": "RuO4", "covered_by": "H*, 8 in the cell, or 7.9 a nm²", "face": "Ru(0001)", "about": "Part of a network of reactions for the thermal atomic layer deposition of Ru on itself. The slab was cut from the crystal at rev-vdW-DF2's lattice (a = 2.711, c = 4.276 Å), and is 6.4 Å thick, with its lowest 50% of atoms held. In rev-vdW-DF2's tests of this slab with Cl, CO and an adatom, a finer k-mesh than the energies' moved an energy of adsorption by up to 0.01 eV (0.5%), a wider cell (where the site was the same) by 0.01 eV (0.6%), and more held layers by 0.07 eV (3.3%), where the percentages are of those energies' mean size.", "method": "Plane-wave PAW DFT in our DFT code. rev-vdW-DF2 made the structures and vibrations, from starts that learned potentials proposed, and r²SCAN+rVV10, optB88-vdW and RPBE are single points on those structures. optB88-vdW is close kin to rev-vdW-DF2, so their agreement shows little. RPBE has no dispersion, so it binds large fragments too weakly, to the slab and to each other. A star marks what is adsorbed. Energies are electronic, with no zero-point energy unless they say so. PET-MAD ran with D3 dispersion. The slab is Ru64, with its lowest 32 atoms held, in a cell of 1.02 nm² by 22.5 Å, with a dipole correction. Its k-mesh is 2×2 shifted for structures and 3×3 shifted for energies, which are extrapolated from a Gaussian smearing of 0.2 eV. Each energy had a search for lower electronic states. rev-vdW-DF2's also tested for a magnet, and the other methods have spin only where it found one. In a bond or a structure the slab's atoms are marked (s) and the layer's (l), and z is from the slab's highest atom under the layer alone. Atoms count as bonded within 1.22 times the sum of their covalent radii plus 0.1 Å, and hollows of different stacking aren't told apart. Wavenumbers are with the slab held still, so by the reduced mass the stretch of a bond to one of its atoms is too low, by up to about half where that atom is much the lighter. The layer is held still too, so the stretch of a heavy atom's bond to one of its light atoms can be several times too low. The layer's copies are spectators, and whatever the equation names is added to them. Every structure has that same count, which stay whole on the slab but are arranged anew, and its energy is taken against the layer alone, as its own search arranged it, which needn't be the lowest way. What is added can squeeze the spectators into the rest of a small cell, which can cost more than on a wide face at this coverage. Only a metal atom that is added, bare or in a complex, may bond to spectators, and not if one of its ligands is their like. Any other bond to one counts as another species, and so as another step. Whether such a layer would form, or last at a process's temperature, isn't tested here.", "the_layer_alone_in_rev-vdW-DF2": {"copies_by_their_bonds": {"H to 3 Ru": 8}}, "known_errors": ["Against 9 binding energies of H, O and small molecules on Ru, Rh and Ir, derived from measurements, the mean absolute error was 0.33 eV (29% of the mean size) in rev-vdW-DF2, 0.49 (43%) in r²SCAN+rVV10, 0.33 (29%) in optB88-vdW and 0.29 (25%) in RPBE. In rev-vdW-DF2, all of them were too strong. RPBE's error is mostly that of NH₃ and two alkanes, which it binds too weakly or not at all. In rev-vdW-DF2, 7 differences between them of over 0.2 eV (0.61 on average) were 25% off, and 100% had the right sign. So rev-vdW-DF2 missed our pass mark (0.2 eV and 25%, with differences under 50% off and 85% right in sign). Trends between faces are barely tested. No measured case had a halogen, a precursor or a large ligand, or was on Mo or a compound.", "In all 26 whole reactions that were checked against tabulated enthalpies (of metal halides, carbonyls and RuO₄), all four methods put the way from the gaseous precursor to the film too far uphill, by a mean 1.6 to 1.9 eV a molecule (47% to 57% of the mean size). Their spread doesn't show this error, and how it's shared among the steps is unknown.", "That check is of clean faces. Among spectators only two values were checked, water's binding among O on Ru and CO's barrier to burning among O on Rh (with 0.44 of a layer, against the measured 0.5), and the mean absolute error was 0.18 eV (20% of the mean size) in rev-vdW-DF2, 0.33 (37%) in r²SCAN+rVV10, 0.18 (21%) in optB88-vdW and 0.27 (30%) in RPBE. These are too few for a pass.", "A lower arrangement may exist. A fragment that is no step's reactant has seldom had such a start.", "Of 161 random states and tops on covered faces, a search twice as long from another seed found one lower by over 0.1 eV for 29 (18%), by 1.12 eV at most, and only a higher one for 25. It found one for 1 of the 2 that had none.", "In 14 random cases with no spin in the narrower cells, VASP's r²SCAN+rVV10 gave the saddles' heights over their two ends within 0.008 eV of this program's on average (1.0% of their mean size), and 0.04 eV at worst."], "search": "The learned potential PET-MAD relaxed 56 starts, and then 32 changes to the lowest. The starts brought the free molecule down onto the layer or into a hole in it, or took its poses from the clean face, so a lower form may lie behind a barrier. Some were set aside, as it broke up (11 starts). Another learned potential relaxed the lowest again. DFT relaxed 5 of the proposed structures.", "reaction": "RuO4(g) → RuO4*", "its_energy_eV": {"covered": {"rev-vdW-DF2": -4.29, "r²SCAN+rVV10": -5.02, "optB88-vdW": -4.29, "RPBE": -2.34, "range": "2.68 eV, 67% of their mean size (0.73 eV without RPBE)", "signs": "agree"}, "clean": {"rev-vdW-DF2": -4.7, "r²SCAN+rVV10": -5.44, "optB88-vdW": -4.7, "RPBE": -2.85}}, "rise_from_the_clean_face_eV": {"rev-vdW-DF2": 0.41, "r²SCAN+rVV10": 0.42, "optB88-vdW": 0.41, "RPBE": 0.51, "range": "0.10 eV, 23% of their mean size (0.01 eV without RPBE)", "signs": "agree"}, "entrance": "PET-MAD pressed the molecule through the layer onto the slab and lifted it off in several ways, and DFT relaxed only the highest point of the lowest one or two, with the height of its centre held and springs that keep its bonds from stretching far, which can raise it. A point whose layer then moved by over 0.8 Å is passed over, so the easiest way in may be lower. It lay 2.0 Å from the slab, and at -1.06 eV against the free molecule in rev-vdW-DF2. So no clear barrier over the gas was seen, but the potential may hide one further in. In rev-vdW-DF2 it takes 1.2 eV/Å to hold it there, so it's on a steep slope, and the top lies elsewhere.", "in_rev-vdW-DF2": {"bonded": "Ru to 3 Ru; O to 2 Ru (×2); O to 1 Ru (×2)", "bonded_on_the_clean_face": "Ru to 3 Ru; O to 3 Ru (×2); O to 1 Ru (×2)", "bonds_to_the_slab_Å": {"Ru1–Ru(s)": [2.46, 2.62, 2.62], "O2–Ru(s)": [2.03, 2.04], "O3–Ru(s)": [2.03, 2.04], "O4–Ru(s)": [1.93], "O5–Ru(s)": [1.93]}, "own_bonds_Å": {"Ru1–O2": 2.15, "Ru1–O3": 2.15, "Ru1–O4": 1.86, "Ru1–O5": 1.86}, "bader_charge_e": -2.08, "bader_charges_e": {"Ru1": 1.17, "O2": -0.87, "O3": -0.87, "O4": -0.76, "O5": -0.76}, "work_function_eV": {"the_layer_alone": 5.29, "with_it": 5.46}, "wavenumbers_cm-1": "97 105 119 159 220 225 256 331 389 438 447 462 493 614 616", "to_the_nearest_spectators_Å": ["O2–H(l) 2.81", "O3–H(l) 2.81", "O5–H(l) 3.10"], "structure_Å": "Ru1 0.00 0.00 1.94; O2 -2.08 -0.35 1.54; O3 -0.74 1.98 1.54; O4 1.76 0.61 1.96; O5 0.35 -1.83 1.96; Ru(s) 0.22 -1.78 0.03; Ru(s) -1.33 0.77 0.01; Ru(s) 1.65 0.70 0.03; Ru(s) -2.49 -1.62 0.01; Ru(s) 0.16 2.97 0.01; H(l) -3.87 -2.45 1.01; H(l) 0.19 4.57 1.01; H(l) 0.20 -4.79 1.04"}, "doubts": ["Some of these results are doubtful; see the notes after them."], "notes_on_the_results": {"doubts": ["In rev-vdW-DF2 2 of 5 starts of RuO4* didn't stay as they were. The lowest of those became RuO3* + O*, 0.48 eV below the given state, which may be short-lived.", "On PET-MAD 11 of 56 starts of RuO4* broke up, so it may split where it reaches the slab, as most of those starts put it in a ready hole in the layer. Its state is only the lowest that stayed whole.", "In rev-vdW-DF2 3 of 5 starts of RuO4* on the clean face didn't stay as they were. The lowest of those became RuO2* + 2 O*, 0.89 eV below the given state, which may be short-lived.", "On PET-MAD 25 of 64 starts of RuO4* on the clean face broke up, so it may split as it lands. Its state is only the lowest that stayed whole.", "In RuO4* on the clean face one Ru–O bond is 2.38 Å, against another's 1.83, so that ligand has nearly left.", "In RuO4* on the clean face one Ru–O bond is 2.37 Å, against another's 1.83, so that ligand has nearly left."]}, "run_times": ["a search for a fragment's layers with the learned potential PET-MAD (88 atoms): 776 s on 16 vCPUs (AMD EPYC).", "anneals by molecular dynamics, and relaxations with a learned potential, and not DFT (72 atoms): 95 s on one shared H100.", "relaxations with a learned potential, and not DFT, 2 runs (72 to 77 atoms): 1 s each on one shared H100.", "rev-vdW-DF2 relaxation of a slab in our DFT code, 9 runs (72 to 77 atoms): 27 to 164 s each on 16 vCPUs (AMD EPYC).", "rev-vdW-DF2 single point on a slab in our DFT code, with a search for lower electronic states, 7 runs (72 to 77 atoms): 16 to 350 s each on 16 vCPUs (AMD EPYC).", "a search for a fragment's poses with the learned potential PET-MAD (69 atoms): 310 s on 16 vCPUs (AMD EPYC).", "a search for a fragment's poses among spectators with the learned potential PET-MAD, 2 runs (77 atoms): 380 to 397 s each on 16 vCPUs (AMD EPYC).", "r²SCAN+rVV10 single point on a slab in our DFT code, with a search for lower electronic states, 4 runs (72 to 77 atoms): 83 to 114 s each on 16 vCPUs (AMD EPYC).", "optB88-vdW single point on a slab in our DFT code, with a search for lower electronic states, 4 runs (72 to 77 atoms): 29 to 48 s each on 16 vCPUs (AMD EPYC).", "RPBE single point on a slab in our DFT code, with a search for lower electronic states, 4 runs (72 to 77 atoms): 23 to 34 s each on 16 vCPUs (AMD EPYC).", "rev-vdW-DF2 force constants of an adsorbate by finite differences in our DFT code (77 atoms): 296 s on 16 vCPUs (AMD EPYC).", "rev-vdW-DF2 relaxation with a molecule's height held in our DFT code, with the learned potential PET-MAD choosing the steps (77 atoms): 137 s on 16 vCPUs (AMD EPYC)."]}